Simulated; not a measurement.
{"formula": "Hf2ZnGa", "space_group": "Amm2", "property": "Bader charges", "method": {"name": "r²SCAN, with Bader's analysis of the density", "program": "our DFT code", "known_error": "In our tests on over 100 crystals, our DFT code's and VASP's mean charges of an element differed by 0.01 e in the median, and by about 0.3 e at most, in perchlorates, where our DFT code's match a calculation with all the electrons."}, "notes": ["A Bader charge is not an oxidation state: in a salt it's usually smaller, and in an alloy it also counts how the atoms share the space.", "Our own script averages the atoms' charges, and gives any maximum of the density on a bond between two like atoms of a non-metal or metalloid to those atoms.", "Electrons between the atoms, as in an electride, count as an atom's unless the density has a maximum there.", "The values leave out spin–orbit coupling."], "structure": {"cell": {"a": 4.052, "b": 3.373, "c": 10.647}, "sites": [["Hf", "2a", 0, 0, 0], ["Hf", "2b", 0.5, 0, 0.3232], ["Zn", "2a", 0, 0, 0.7337], ["Ga", "2b", 0.5, 0, 0.592]], "relaxed_in": "r²SCAN", "starting_structure": "a calculated one from the Alexandria database"}, "values": {"mean_charges_e": {"Hf": 1.14, "Zn": -1.05, "Ga": -1.23}, "mean_basin_volumes_Å3": {"Hf": 16.9, "Zn": 18.6, "Ga": 20.4}}, "ground_state": {"method": "r²SCAN", "program": "our DFT code", "energy_above_hull_meV_per_atom": 37, "magnetic_order": "none"}, "run_times": {"this_property": ["Our DFT code, r²SCAN single point with Bader charges (4 atoms, 3,000 k-points): 49 s on 4 vCPUs (AMD EPYC)."]}}